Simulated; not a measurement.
{"formula": "MnNi4Ga3", "space_group": "R-3m", "property": "surface energy and work function", "of": {"face": "(0 0 0 1)", "terminations": ["Ni, with Ga at 0.78 Å beneath it as cut", "Ga, with Ni at 0.71 Å beneath it as cut"]}, "method": {"name": "r²SCAN on a slab", "program": "dft", "known_error": "In our r²SCAN tests on four faces of Fe and Ni, work functions were 0.25 to 1.0 eV too low, and Fe's mean surface energy matched measurement; other magnets' are untested."}, "notes": ["The slab was started in the crystal's magnetic order, and no other was tried at the face.", "The surface stress is rough: in our test on one face of a metal, it went from 0.8 to 1.9 N/m with the mesh and the thickness.", "The moments are sizes, for each element's outermost atoms, however deep those lie. Each is within a sphere whose radius is about 0.4 of its atom's shortest bond, so a change in that bond at the face changes the value by that alone.", "The cut breaks 34.8 Ni–Ga (2.45 to 2.54 Å), 20.9 Ni–Ni (2.88 Å) and 7.0 Mn–Ni (2.56 Å) bonds per nm², for the two new faces together.", "The slab's two sides differ, so its energy and stress are their means, and any pair of numbers is in the order of the terminations.", "The slab is bare and stoichiometric. A learned potential (PET-OMat) chose its cut and starting positions, from which r²SCAN relaxed it, with its middle held. A reconstruction may have been missed, and no other thickness was tried.", "The remaining notes are on the crystal's structure and ground state.", "r²SCAN can give a metal moments that are too large, or that the real one lacks, and can choose the wrong order."], "values": {"mean_surface_energy_J_per_m2": 1.55, "work_function_eV": [4.48, 4.43], "mean_tensile_surface_stress_averaged_over_directions_N_per_m": 1.4, "outer_atoms_move_out_from_slab_middle_A": [{"Ni": -0.33}, {"Ga": -0.12}], "moment_within_spheres_of_topmost_atoms_μB": [{"Ni": 0.04, "Mn": 3.66}, {"Ni": 0.44, "Mn": 3.54}], "their_moment_within_spheres_in_the_crystal_μB": [{"Ni": 0.07, "Mn": 3.7}, {"Ni": 0.38, "Mn": 3.7}]}, "structure": {"cell": {"a": 4.072, "c": 20.029}, "sites": [["Mn", "3a", 0, 0, 0], ["Ni", "6c", 0, 0, 0.1276], ["Ni", "6c", 0, 0, 0.3776], ["Ga", "3b", 0, 0, 0.5], ["Ga", "6c", 0, 0, 0.2536]], "relaxed_in": "r²SCAN", "starting_structure": "a calculated one from the Alexandria database", "slab": {"atoms": 16, "thickness_A": 13.4, "surface_cell": {"a": 4.07, "b": 4.07, "gamma": 120.0}}}, "ground_state": {"method": "r²SCAN", "program": "dft", "energy_above_hull_meV_per_atom": 26, "magnetic_order": "ferromagnetic"}, "notes_on_the_results": {"notes": ["Another cut of this face gives 1.53 J/m², as the mean of its two sides.", "Another cut of this face gives 1.75 J/m²."]}, "run_times": {"this_property": ["The learned potential PET-OMat, first guess at the structure, which DFT may not use (8 atoms): 9 s on 4 vCPUs (AMD EPYC).", "The learned potential PET-OMat, screening and relaxations of candidate slabs, 3 runs (at most 96 atoms): from 33 s (1 face) to 3.6 min (15 faces) on 16 vCPUs, summing to 4.7 min.", "r²SCAN relaxation in a fixed cell, 8 runs (spin-polarised, cell with vacuum): from 26 s (16 atoms, 81 k-points, 4 steps) to 7.5 min (48 atoms, 30 k-points, 5 steps) on 16 vCPUs, summing to 29 min.", "r²SCAN single point (48 atoms, 70 k-points, spin-polarised, cell with vacuum): 8 s on one H100 GPU.", "r²SCAN single point, 12 runs (spin-polarised): from 40 s (16 atoms, 196 k-points, cell with vacuum) to 21 min (48 atoms, 56 k-points, cell with vacuum) on 16 vCPUs, summing to 57 min.", "Together these used 24 vCPU-hours and 8 s of an H100.", "These runs were for 8 cuts of its faces together."]}}